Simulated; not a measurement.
{"formula": "HfZrTiNi2Pd2As4", "space_group": "Pm", "property": "Bader charges", "method": {"name": "r²SCAN, with Bader's analysis of the density", "program": "our DFT code", "known_error": "In our tests on over 100 crystals, our DFT code's and VASP's mean charges of an element differed by 0.01 e in the median, and by about 0.3 e at most, in perchlorates, where our DFT code's match a calculation with all the electrons."}, "notes": ["Sites are numbered by element in the order of the structure's list, and are given only where an element's atoms differ by 0.05 e or more.", "A Bader charge is not an oxidation state: in a salt it's usually smaller, and in an alloy it also counts how the atoms share the space.", "Our own script averages the atoms' charges, and gives any maximum of the density on a bond between two like atoms of a non-metal or metalloid to those atoms.", "Electrons between the atoms, as in an electride, count as an atom's unless the density has a maximum there.", "The values leave out spin–orbit coupling."], "structure": {"cell": {"a": 6.377, "b": 3.792, "c": 7.48, "beta": 91.55}, "sites": [["Hf", "1a", 0, 0, 0], ["Zr", "1b", 0.0724, 0.5, 0.3707], ["Ti", "1a", 0.5018, 0, 0.8692], ["Ni", "1a", 0.3944, 0, 0.2421], ["Ni", "1b", 0.6807, 0.5, 0.1256], ["Pd", "1a", 0.8979, 0, 0.6204], ["Pd", "1b", 0.1848, 0.5, 0.7476], ["As", "1a", 0.3322, 0, 0.5537], ["As", "1a", 0.7642, 0, 0.3005], ["As", "1b", 0.3081, 0.5, 0.0689], ["As", "1b", 0.7616, 0.5, 0.8147]], "relaxed_in": "r²SCAN", "starting_structure": "a calculated one from the Open Quantum Materials Database"}, "values": {"mean_charges_e": {"Hf": 1.65, "Zr": 1.67, "Ti": 1.45, "Ni": -0.15, "Pd": -0.48, "As": -0.88}, "charges_of_unlike_sites_e": {"Ni1": -0.12, "Ni2": -0.18, "Pd1": -0.41, "Pd2": -0.55, "As1": -0.63, "As2": -0.86, "As3": -1.11, "As4": -0.92}, "mean_basin_volumes_Å3": {"Hf": 13.6, "Zr": 13.7, "Ti": 10.3, "Ni": 13.2, "Pd": 17.6, "As": 20.4}}, "ground_state": {"method": "r²SCAN", "program": "our DFT code", "energy_above_hull_meV_per_atom": 22, "magnetic_order": "none"}, "run_times": {"this_property": ["Our DFT code, r²SCAN single point with Bader charges (11 atoms, 480 k-points): 33 s on 16 vCPUs (AMD EPYC)."]}}